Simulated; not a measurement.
{"formula": "Ho", "space_group": "P6_3/mmc", "property": "relaxed structure and ground state", "method": {"name": "vdW-DF-cx", "program": "VASP 6.6.1", "in_general": "The crystal is relaxed with density functional theory in VASP, a plane-wave PAW code, using vdW-DF-cx, a nonlocal van der Waals functional, with spin. DFT starts from a learned potential's guess (PET-MAD or PET-OMat) where that lies near the starting structure, and from the starting structure too where the guess goes far. A few collinear magnetic orders are tried wherever a moment survives, and the relaxation keeps the starting symmetry unless such an order lowers it. All this is at 0 K, for perfectly ordered crystals, without zero-point energy, spin–orbit coupling or a Hubbard U. VASP gives the energies, forces and stresses, and our own optimiser moves the atoms and the cell, with the stress corrected for the finite cutoff.", "caveats": ["Holding 4f in the core can leave false steps in formation energy against La and Lu, which keep it in the valence. We haven't measured them in vdW-DF-cx. A frozen 4f shell overstates the lanthanides' contraction. In our r²SCAN tests against measured cells, insulators' volumes were typically 2% too large with Pr or Nd and 1 to 2% too small with Dy to Tm, against 0.5% too large with Y, La or Lu.", "Our PAW files hold the 4f electrons of Ho in the core, as those of a trivalent ion, so its 4f moments and levels are left out unless a method treats that shell by name."]}, "notes": ["Ho is calculated as trivalent, with its 4f electrons held in the core, so their moment and levels are left out.", "Holding 4f in the core can leave false steps in formation energy against La and Lu, which keep it in the valence. We haven't measured them in vdW-DF-cx. A frozen 4f shell overstates the lanthanides' contraction. In our r²SCAN tests against measured cells, insulators' volumes were typically 2% too large with Pr or Nd and 1 to 2% too small with Dy to Tm, against 0.5% too large with Y, La or Lu."], "values": {"volume_Å3_per_atom": 29.66, "density_g_per_cm3": 9.23, "formation_energy_eV_per_atom": 0.0, "band_gap_eV": 0.0, "magnetic_order_without_4f_moments": "none"}, "structure": {"cell": {"a": 3.531, "c": 5.494}, "sites": [["Ho", "2c", "1/3", "2/3", 0.25]], "relaxed_in": "vdW-DF-cx", "starting_structure": "a measured one from the Crystallography Open Database", "before_relaxation": {"space_group": "P6_3/mmc", "cell": {"a": 3.577, "c": 5.616}, "sites": [["Ho", "2c", "1/3", "2/3", 0.25]]}}, "measured": ["Measured at an unlisted temperature: a = 3.577 Å and c = 5.616 Å (Spedding et al., Acta Crystallographica, 1956; COD 9010994). The relaxed volume is 4.7% smaller."], "notes_on_the_results": {"notes": ["Relaxed Ho: space group P6_3/mmc, 2 atoms in the primitive cell, 29.66 Å³ per atom, 9.23 g/cm³", "Neighbours: Ho has 12 Ho (6 at 3.42 and 6 at 3.53 Å) [anticuboctahedron].", "Formation energy: 0.000 eV per atom, from hcp Ho (space group P6_3/mmc).", "Magnetism: no moments. No lower state came from starting with parallel or opposed spins. Ho's 4f moment is left out, since its 4f electrons are held in the core.", "Band gap (vdW-DF-cx): none, so it is a metal. The density of states at the Fermi level, averaged over about 0.1 eV, is 1.75 per eV per atom."]}, "run_times": {"this_calculation": ["VASP, vdW-DF-cx single point, 7 runs (light settings): from 11 s (2 atoms, 847 k-points) to 66 s (4 atoms, 504 k-points, spin-polarised) on 16 vCPUs, summing to 3.6 min.", "The learned potential PET-OMat, finite-difference Hessian to precondition DFT's relaxation, 2 runs (2 atoms): 8 s each on 4 vCPUs (AMD EPYC).", "VASP, vdW-DF-cx relaxation, 2 runs (2 atoms, 4 steps): 45 s (847 k-points) and 77 s (2,250 k-points) on 16 vCPUs (AMD EPYC).", "VASP, vdW-DF-cx single point with band energies (2 atoms, 847 k-points, bands at 174 k-points): 26 s on 16 vCPUs (AMD EPYC).", "Together these used 98 vCPU-minutes."]}}